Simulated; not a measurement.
{"property": "how strain changes a hop's barrier", "host": "zircon-type ZrSiO4", "formula": "ZrSiO4", "defect": "an interstitial As", "symbol": "As_i", "method": "Plane-wave PAW DFT, in a supercell of 180 sites with one k-point away from Γ, Gaussian smearing of 0.01 eV and no symmetry, at 0 K and without vibrations, dispersion or spin–orbit coupling. The starts are the lowest form and the highest saddle of the lowest path for long-range travel that a search with elastic bands had found in r²SCAN, without strain and with an older build. r²SCAN relaxed the atoms to 0.005 eV/Å without strain, and to 0.01 at each strain of the series. The saddle, to twice those forces, came from a minimum-mode search that tested its curvature and order once but not its ends, and was mostly followed by relaxations across that mode and our own Newton steps along it. HSE06 and PBEsol each moved the atoms again, without strain. Each method has its own lattice and elastic constants, and its cutoff's middle is 570 eV in r²SCAN, 510 eV in HSE06 and 510 eV in PBEsol. Each relaxed cell was searched for lower electronic states. A strained one starts from the unstrained structure and magnetic order, so another form may come lower under strain. Dipoles come from the stress less the perfect supercell's, averaged over the defect's own symmetry. Charged formation energies have Kumagai and Oba's correction, with r²SCAN's static permittivity and its slope in the strain. Their dipoles take the band edge's own slope, in place of the program's estimated offset. A barrier is a plain difference of energies.", "known_error": "This kind missed its check against measurements. The main methods missed five measured migration volumes, all small, by 93% of their mean size on average. Only one was in a host with a gap, germanium, where r²SCAN has the right sign but over twice the size. No saddle's anisotropy was checked. A migration volume can depend on the supercell's size, mostly in oxides and Ge. In r²SCAN a larger supercell changed 13 of 77 migration volumes by over 10% and 0.5 Å³, with a median of 19% among those. Ten of them were among the 32 in oxides, and two among the five in Ge.", "definitions": "Strain and stress are positive in tension. The conventional cell's a lies along x and its b in the plane of x and y, and tensors are listed as xx, yy, zz, yz, xz and xy. The elastic dipole is minus the formation energy's slope in the strain, with the atoms' chemical potentials fixed. The relaxation volume is that energy's slope in the pressure, where 1 Å³ is 6.24 meV/GPa. It's the crystal's change of volume at a fixed number of sites. An atom's listed neighbours are only its nearest, and may leave out bonds that are over about a tenth longer. A charged defect's values depend on where its electrons go, and have the Fermi level tied to the valence band's top unless they name the conduction band. Where a strain splits either edge, dipoles and slopes take its mean. The barrier is the saddle's energy over the lowest form's, which needn't lie beside it, and leaves out the defect's formation. The migration dipole is the saddle's less the mean over the lowest form's orientations, and a positive migration volume means that pressure raises the barrier. Under biaxial strain the crystal is a film on the named plane with a free face, and under uniaxial stress a bar along the named direction with free sides, both by linear elasticity. Slopes are for the printed orientation under each equivalent plane or direction. The series takes at each sign the one that lowers the energy most, as if the defect could turn, and does so for the form and the saddle separately, so it gives the easiest copy of this hop, which needn't be enough for long-range travel. The barrier's slopes hold only while a strain splits the lowest form's orientations by less than kT.", "notes": ["Another form lay within 0.15 eV of the lowest, and could fall below it under strain.", "This charge needn't be the stable one at a given Fermi level.", "Without strain, one such path runs only along one line, or any equivalent one, and the search found none as low that spreads further."], "host_crystal": {"space_group": "I4_1/amd", "a_b_c_Å": {"r²SCAN": [6.623, 6.623, 5.988], "HSE06": [6.616, 6.616, 5.966], "PBEsol": [6.616, 6.616, 5.976]}, "volume_per_atom_Å3": {"r²SCAN": 10.94, "HSE06": 10.88, "PBEsol": 10.9}, "bulk_modulus_GPa": {"r²SCAN": 223, "HSE06": 223, "PBEsol": 217}, "elastic_constants_in_r²SCAN_GPa": {"C11": 417, "C12": 66, "C13": 154, "C33": 480, "C44": 110, "C66": 49}, "band_gap_eV": {"r²SCAN": 5.24, "HSE06": 6.49, "PBEsol": 4.7}, "gap_under_pressure_meV_per_GPa": {"r²SCAN": 27.6, "HSE06": 27.5, "PBEsol": 25.8}}, "lowest_form": {"charge": -1, "net_spin_μB": 0, "structure_in_r²SCAN": {"point_group_within_0.1_Å": "1", "in_words": "One As lies between the sites, with 2 O at 2.02 to 2.16 Å, 1 Si at 2.19 Å, 1 Zr at 2.51 Å and 1 Zr at 2.67 Å. One O has 1 Si at 1.81 Å, 1 As at 2.02 Å, 1 Zr at 2.22 Å and 1 Zr at 2.45 Å, and lies 0.76 Å from a site of O, which in the perfect crystal has 3 neighbours at a mean 2.01 Å. The host's other largest moves are O by 0.47 Å, O by 0.43 Å, O by 0.39 Å and O by 0.36 Å.", "nearest_atoms_Å": ["O -0.13 1.00 -0.06", "As 0.13 -1.00 0.06", "Si -1.30 0.27 1.11", "O -0.04 -3.11 0.48", "Zr -1.21 0.27 -1.86", "Zr 2.19 0.33 -0.47", "O 2.44 -1.90 -0.89", "O -1.64 -2.02 -1.66", "O 2.49 -1.01 1.58", "O -1.58 -0.91 2.30"]}, "Bader_charges_and_volumes_in_r²SCAN": "As -0.44 e and 17.9 Å³; O -1.35 e and 11.0 Å³; the perfect host's O -1.52 e and 13.3 Å³; the perfect host's Si +3.32 e and 2.8 Å³; the perfect host's Zr +2.77 e and 9.6 Å³", "elastic_dipole_eV": {"r²SCAN": [25.7, 18.6, 21.4, 1.6, -2.2, 0.3], "HSE06": [26.3, 19.2, 21.7, 1.3, -2.3, -0.1], "PBEsol": [22.9, 16.1, 19.1, 1.9, -1.9, 0.7]}, "relaxation_volume_Å3": {"r²SCAN": 15.8, "HSE06": 16.2, "PBEsol": 14.4}, "relaxation_volume_with_the_Fermi_level_at_the_conduction_band_Å3": {"r²SCAN": 11.4, "HSE06": 11.8, "PBEsol": 10.2}}, "saddle": {"charge": -1, "net_spin_μB": 0, "structure_in_r²SCAN": {"point_group_within_0.1_Å": "2", "in_words": "One As lies between the sites, with 2 O at 2.11 Å, 1 Zr at 2.43 Å and 2 Zr at 2.76 Å. The host's other largest moves are O by 0.53 Å, O by 0.53 Å, O by 0.42 Å and O by 0.42 Å.", "nearest_atoms_Å": ["As 0.00 0.00 0.00", "O 1.92 -0.68 0.54", "O -0.67 1.93 -0.53", "Zr 1.72 1.72 0.00", "O -0.72 -2.27 -1.15", "O -2.27 -0.72 1.17", "Zr 1.53 -1.75 -1.49", "Zr -1.75 1.52 1.50"]}, "Bader_charges_and_volumes_in_r²SCAN": "As -0.13 e and 17.3 Å³", "elastic_dipole_eV": {"r²SCAN": [25.8, 25.8, 22.1, -0.8, 0.8, 4.2], "HSE06": [27.3, 27.3, 22.4, -1.2, 1.2, 4.7], "PBEsol": [22.2, 22.2, 19.4, -0.3, 0.3, 3.5]}, "relaxation_volume_Å3": {"r²SCAN": 18.0, "HSE06": 18.9, "PBEsol": 16.0}, "relaxation_volume_with_the_Fermi_level_at_the_conduction_band_Å3": {"r²SCAN": 13.6, "HSE06": 14.5, "PBEsol": 11.8}}, "hop": {"largest_moves_between_its_ends": "As by (-0.7, 0.7, -1.0) Å", "barrier_eV": {"r²SCAN": 0.61, "HSE06": 0.61, "PBEsol": 0.6}, "migration_dipole_eV": {"r²SCAN": [3.7, 3.7, 0.7, -0.8, 0.8, 4.2], "HSE06": [4.6, 4.6, 0.7, -1.2, 1.2, 4.7], "PBEsol": [2.7, 2.7, 0.3, -0.3, 0.3, 3.5]}, "migration_volume_Å3": {"r²SCAN": 2.2, "HSE06": 2.7, "PBEsol": 1.6}, "slopes_of_the_barrier": {"meV_per_%_of_biaxial_strain": {"(0 0 1)": {"r²SCAN": -69, "HSE06": -88, "PBEsol": -51}}, "meV_per_%_of_strain_under_uniaxial_stress": {"[1 0 0], [0 1 0]": {"r²SCAN": -33, "HSE06": -42, "PBEsol": -24}}}, "classical_rates_with_an_assumed_prefactor_of_1e13_per_s": {"at_400_°C": {"log10_of_hops_per_s": {"r²SCAN": 8.4, "HSE06": 8.4, "PBEsol": 8.5}, "factor_at_1_GPa_of_pressure": {"r²SCAN": 0.79, "HSE06": 0.74, "PBEsol": 0.84}, "range_of_the_methods_in_decades": 0.1}}}, "agreement_of_the_methods": "Each of the defect's volumes and slopes has 3 methods. Of the 7 that aren't close to zero, they agree on every sign, and their range is a median 19% of the largest size.", "series_in_r²SCAN": {"hydrostatic_pressure": {"volume_change_%": [-1.5, 0.0, 1.5], "pressure_GPa": [3.48, 0.0, -3.21], "lowest_form": {"mean_distance_from_As_to_its_2_nearest_O_Å": [2.08, 2.089, 2.101]}, "saddle": {"mean_distance_from_As_to_its_2_nearest_O_Å": [2.113, 2.107, 2.102]}, "barrier_eV": [0.652, 0.609, 0.558]}, "biaxial_strain_on_(0 0 1)": {"strain_%": [-2.0, -1.0, 0.0, 1.0, 2.0], "stress_GPa": [-8.51, -4.05, 0.0, 3.64, 6.89], "volume_change_per_unit_strain": 1.36, "lowest_form": {"mean_distance_from_As_to_its_2_nearest_O_Å": [2.069, 2.076, 2.089, 2.107, 2.133]}, "saddle": {"mean_distance_from_As_to_its_2_nearest_O_Å": [2.121, 2.114, 2.107, 2.101, 2.101]}, "barrier_eV": [0.726, 0.668, 0.609, 0.524, 0.422]}, "uniaxial_stress_along_[1 0 0]_unless_another_is_named": {"strain_%": [-1.0, 0.0, 1.0], "stress_GPa": [-3.81, 0.0, 3.53], "volume_change_per_unit_strain": 0.65, "lowest_form": {"direction": ["[0 1 0]", null, "[1 0 0]"], "mean_distance_from_As_to_its_2_nearest_O_Å": [2.079, 2.089, 2.094]}, "saddle": {"mean_distance_from_As_to_its_2_nearest_O_Å": [2.111, 2.107, 2.103]}, "barrier_eV": [0.675, 0.609, 0.602]}}, "run_times": ["r²SCAN relaxation and search for lower states of the perfect supercell, in the DFT code (180 atoms): 416 s on 8 vCPUs (AMD EPYC).", "r²SCAN relaxation and search for lower states, in the DFT code (181 atoms): 327 s on 8 vCPUs (AMD EPYC).", "r²SCAN relaxations and searches for lower states under strain of the perfect supercell, in the DFT code, 4 runs (180 atoms): 612 to 976 s each on 8 vCPUs (AMD EPYC).", "r²SCAN relaxations and searches for lower states under strain, in the DFT code (181 atoms): 1,664 s on 8 vCPUs (AMD EPYC).", "r²SCAN saddle search and search for lower states, in the DFT code (181 atoms): 1,464 s on 8 vCPUs (AMD EPYC).", "r²SCAN saddle searches and searches for lower states under strain, in the DFT code (181 atoms): 3,137 s on 8 vCPUs (AMD EPYC).", "HSE06 relaxation and search for lower states of the perfect supercell, in the DFT code (180 atoms): 40 s on one H100.", "HSE06 relaxation and search for lower states, in the DFT code (181 atoms): 1,223 s on 16 vCPUs (AMD EPYC).", "HSE06 saddle search and search for lower states, in the DFT code (181 atoms): 1,742 s on 16 vCPUs (Intel Xeon).", "PBEsol relaxation and search for lower states of the perfect supercell, in the DFT code (180 atoms): 130 s on 8 vCPUs (AMD EPYC).", "PBEsol relaxation and search for lower states, in the DFT code (181 atoms): 165 s on 8 vCPUs (AMD EPYC).", "PBEsol saddle search and search for lower states, in the DFT code (181 atoms): 158 s on 8 vCPUs (AMD EPYC)."]}